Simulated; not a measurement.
{"formula": "C16H8O8Th", "space_group": "C2/c", "property": "refractive index and optical absorption", "method": {"name": "r²SCAN+rVV10 by independent particles, moved to HSE06's gap, without excitons, local fields, phonons or spin–orbit coupling", "program": "dft", "known_error": "In our tests on 54 crystals with direct gaps over 1.2 eV, it missed the refractive index measured below the gap by 3% on average, while Abbe numbers were about a quarter too high, and absorption near the edge was often only half the measured."}, "notes": ["Local fields, which are strong in a molecule or a molecular ion, would lower the index most along its bonds, and can halve the birefringence, though they hardly changed a carbonate's.", "The onsets share the error of HSE06's gap. In our tests on 150 semiconductors to which it gave 1 to 4 eV, HSE06 missed the measured gap by 0.3 eV on average, and was up to about 1 eV too narrow in ionic ones.", "Coordinates of k are in the reciprocal axes of the conventional cell.", "The remaining notes are on the crystal's structure and ground state.", "The gap in r²SCAN+rVV10 is typically 20 to 30% too narrow, by our tests."], "values": {"refractive_index_at_long_wavelengths": 1.71, "electronic_permittivity": 2.92, "refractive_index_at_589_nm": 1.76, "refractive_index_at_589_nm_by_polarisation": {"along b": 1.64, "nearly perpendicular to the bc plane": 1.78, "at 8° from c": 1.85}, "birefringence_at_long_wavelengths": 0.193, "birefringence_at_589_nm": 0.21, "abbe_number": 18, "onset_of_direct_absorption_at_1_per_μm_eV": 4.07, "onset_above_band_gap_eV": 0.2, "onset_of_direct_absorption_at_10_per_μm_eV": 4.25, "direct_absorption_at_589_nm_per_μm": 0, "efficiency_of_an_ideal_solar_cell_0.5_μm_thick_by_direct_absorption_percent": 0.0}, "structure": {"cell": {"a": 11.655, "b": 17.941, "c": 9.182, "beta": 115.55}, "sites": [["Th", "4e", 0, 0.0203, 0.25], ["H", "8f", 0.0914, 0.4298, 0.0516], ["H", "8f", 0.1442, 0.4273, 0.5424], ["H", "8f", 0.1272, 0.1651, 0.7731], ["H", "8f", 0.2489, 0.2295, 0.2663], ["C", "8f", 0.0505, 0.4285, 0.1373], ["C", "8f", 0.0801, 0.4272, 0.4149], ["C", "8f", 0.1107, 0.1279, 0.0479], ["C", "8f", 0.1308, 0.431, 0.3021], ["C", "8f", 0.1816, 0.1914, 0.0221], ["C", "8f", 0.1813, 0.2025, 0.8714], ["C", "8f", 0.2306, 0.0551, 0.6404], ["C", "8f", 0.2502, 0.2391, 0.1507], ["O", "8f", 0.0645, 0.079, 0.938], ["O", "8f", 0.1001, 0.1245, 0.1782], ["O", "8f", 0.1587, 0.0689, 0.4942], ["O", "8f", 0.1928, 0.028, 0.739]], "relaxed_in": "r²SCAN+rVV10", "starting_structure": "a measured one from the Crystallography Open Database"}, "ground_state": {"method": "r²SCAN+rVV10", "program": "dft", "energy_above_hull_meV_per_atom": 185, "magnetic_order": "none"}, "notes_on_the_results": {"notes": ["Every transition is moved up by 0.72 eV, which makes the least direct gap 3.87 eV, as in HSE06. That is also its band gap.", "The transition across r²SCAN+rVV10's least direct gap, at the zone-boundary point k = (0, 1, 0), is weak: its Kane energy 2|p|²/m is 0.11 eV, as a mean over polarisations. The first transition at that point whose mean Kane energy is 1 eV or more lies 0.79 eV higher.", "Some polarisation reaches 1 per μm at 3.94 eV, and at 4.21 eV all of them do, a spread of 0.27 eV. The first polarisation lies at 44° from c and the last along b, 90° apart.", "Up to 11 eV, the mean ε₂, smoothed by 0.1 eV, has peaks of 4.7 at 4.7 eV, 4.8 at 6.2 eV and 1.4 at 8.8 eV."]}, "run_times": {"this_property": ["HSE06 single point with band energies (66 atoms, 8 k-points, bands at 3 k-points): 36 s on 32 vCPUs (AMD EPYC).", "r²SCAN+rVV10 single point with independent-particle optics (66 atoms, 3×3×3 k-mesh, 344 bands, k·p interpolation between the k-points): 76 s on 16 vCPUs (AMD EPYC).", "r²SCAN+rVV10 single point with independent-particle optics (66 atoms, 3×3×3 k-mesh, 1 k-point for the optics, 124 empty bands): 43 s on 16 vCPUs (AMD EPYC).", "Together these used 51 vCPU-minutes."]}}